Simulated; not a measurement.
{"formula": "Li3MnV(P2O7)2", "space_group": "P1", "property": "magnetic ground state among collinear orders", "method": {"name": "r²SCAN+U (U = 1.7 eV on Mn and 1 eV on V)", "program": "dft", "known_error": "On oxides and halides with a U in our tests, it told rightly whether a magnet has a net moment or is an antiferromagnet in 158 of 184, missed measured ordered moments by 0.3 μB on average, and gave an order to 10 of 11 that really have none. Its competing phases and elements may have used any of our builds. Put on one zero, their energies agreed within 0.13 meV per atom in nine of ten, but about one magnetic run in fifty ended in another state."}, "notes": ["The moments are spins alone, and a site's is that within a sphere whose radius is about 0.4 of its atom's shortest bond.", "In our tests on oxides, the gap in r²SCAN with a U missed measured ones by 0.5 eV on average, and was about as often too wide as too narrow."], "caution": "Some of these results are doubtful; see the notes after them.", "values": {"magnetic_order": "ferromagnetic", "kind_of_order_is_decided_in_this_method": false, "net_moment_μB_per_formula_unit": 7.0, "magnetisation_T": 0.3, "site_moments_μB": {"Mn": 4.18, "V": 1.56}, "list_of_orders": [{"order": "parallel spins", "energy_meV_per_magnetic_atom": 0}, {"order": "spins opposed in all of the Mn–Mn pairs at 4.97 Å, all of the Mn–V pairs at 5.04 Å and all at 5.36 Å", "energy_meV_per_magnetic_atom": 0.3}, {"order": "spins opposed in none of the Mn–Mn pairs at 4.97 Å, all of the Mn–V pairs at 5.04 Å and all at 5.36 Å", "energy_meV_per_magnetic_atom": 0.5}, {"order": "Mn opposed to V (spins opposed in none of the Mn–Mn pairs at 4.97 Å, all of the Mn–V pairs at 5.04 Å and all at 5.36 Å)", "energy_meV_per_magnetic_atom": 1.7}]}, "structure": {"cell": {"a": 4.972, "b": 7.026, "c": 8.226, "alpha": 89.25, "beta": 89.84, "gamma": 70.79}, "sites": [["Li", "1a", 0, 0, 0], ["Li", "1a", 0.1054, 0.5652, 0.6891], ["Li", "1a", 0.4577, 0.2455, 0.1962], ["Mn", "1a", 0.477, 0.1735, 0.8209], ["V", "1a", 0.0635, 0.6277, 0.3412], ["P", "1a", 0.0607, 0.9834, 0.6166], ["P", "1a", 0.4815, 0.816, 0.1348], ["P", "1a", 0.6777, 0.3819, 0.5149], ["P", "1a", 0.8825, 0.4285, 0.022], ["O", "1a", 0.0512, 0.4247, 0.1786], ["O", "1a", 0.0708, 0.4074, 0.875], ["O", "1a", 0.1163, 0.7842, 0.5286], ["O", "1a", 0.1967, 0.7836, 0.1702], ["O", "1a", 0.3224, 0.0411, 0.6373], ["O", "1a", 0.4061, 0.0159, 0.0412], ["O", "1a", 0.4784, 0.4312, 0.3682], ["O", "1a", 0.5203, 0.4137, 0.6749], ["O", "1a", 0.6468, 0.648, 0.0061], ["O", "1a", 0.6671, 0.8078, 0.2798], ["O", "1a", 0.7303, 0.2727, 0.0321], ["O", "1a", 0.8435, 0.1449, 0.4957], ["O", "1a", 0.9044, 0.4852, 0.5095], ["O", "1a", 0.9076, 0.9767, 0.7773]], "relaxed_in": "r²SCAN+U (U = 1.7 eV on Mn and 1 eV on V)", "starting_structure": "a calculated one from the Materials Project"}, "ground_state": {"method": "r²SCAN+U", "program": "dft", "energy_above_hull_meV_per_atom": 13}, "notes_on_the_results": {"notes": ["By their coarse meshes of k-points, the list's energies can be several meV off.", "The magnetic order is undecided, since the lowest states are too close to rank with confidence. One of them has opposed spins and no net moment, and the values are for another.", "This is the lowest state found from 17 collinear starts. The list's distances and energies, per Mn or V atom, are from rougher runs with fewer k-points, on the structure relaxed from parallel spins. With the full k-points, and relaxed only where that promised a gain, the best other state lies 0.3 meV per Mn or V atom higher. The gap depends on the order: in r²SCAN+U and on the same k-points, another state, with opposed spins and no net moment, has a gap that is 0.11 eV wider. The list leaves out further states, from +0.6 up.", "The electrons with a U may settle in several states, and this is the lowest that a search found in this cell."]}}